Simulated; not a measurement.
{"formula": "Y3Co4Ni2", "space_group": "P-6m2", "property": "plasma frequency and Fermi velocity", "method": {"name": "r²SCAN", "program": "The DFT code and BoltzTraP2 26.3.1", "known_error": "In our tests on 28 metals, its plasma frequencies missed the measured ones by 13% in the median and were mostly too high, most of all in the magnets Fe and FeSn, at 1.7 and 2.6 times the measured."}, "notes": ["BoltzTraP2 interpolated the bands from 432 irreducible k-points. The sums over the Fermi surface are at 300 K, without spin–orbit coupling. The plasma frequency is Drude's, unscreened. All electrons are taken to have one mean free path λ, which isn't calculated. Correlations that make electrons heavier are left out.", "These are the figures of the magnetic order that is given, and can change much with that order.", "The remaining notes are on the crystal's structure and ground state.", "r²SCAN puts the magnetic metals Cr, Fe and Co too low in energy beside many of their compounds, so one that has been made can seem unstable, most of all where that element is among its competing phases.", "r²SCAN can give a metal moments that are too large, or that the real one lacks, and can choose the wrong order."], "structure": {"cell": {"a": 3.911, "c": 23.748}, "sites": [["Y", "2g", 0, 0, 0.0834], ["Y", "2g", 0, 0, 0.2514], ["Y", "2g", 0, 0, 0.4188], ["Co", "1c", "1/3", "2/3", 0], ["Co", "1e", "2/3", "1/3", 0], ["Co", "2h", "1/3", "2/3", 0.1672], ["Co", "2h", "1/3", "2/3", 0.3344], ["Co", "2i", "2/3", "1/3", 0.335], ["Ni", "1d", "1/3", "2/3", 0.5], ["Ni", "1f", "2/3", "1/3", 0.5], ["Ni", "2i", "2/3", "1/3", 0.1672]], "relaxed_in": "r²SCAN", "starting_structure": "a calculated one from the Alexandria database"}, "values": {"plasma_frequency_eV": 2.52, "rms_fermi_velocity_1e5_m_per_s": 2.44, "resistivity_times_mean_free_path_1e-16_ohm_m2": 23.6, "lowest_plasma_frequency_eV": 1.3, "highest_plasma_frequency_eV": 2.94, "resistivity_times_mean_free_path_along_best_axis_1e-16_ohm_m2": 17.7, "resistivity_times_mean_free_path_along_worst_axis_1e-16_ohm_m2": 71.2, "spin_polarisation_of_current_percent": 10}, "ground_state": {"method": "r²SCAN", "program": "dft", "energy_above_hull_meV_per_atom": 75, "magnetic_order": "ferrimagnetic"}, "notes_on_the_results": {"notes": ["The plasma frequency is 2.94 eV in the ab plane and 1.30 along c, with a root mean square of 2.52.", "The resistivity times λ is 17.7 × 10⁻¹⁶ Ω m² in the ab plane and 71.2 along c, with a harmonic mean of 23.6.", "The mean plasma frequency is 1.87 eV for the majority spin and 1.69 eV for the minority spin, which add in squares. In these sums the two spins have 0.55 and 0.16 states per eV and atom, with root-mean-square velocities of 2.06 and 3.43 × 10⁵ m/s. With one relaxation time, the current's spin polarisation is 10%, in favour of the majority spin."]}, "run_times": {"this_property": ["r²SCAN single point with band energies, 11 runs (18 atoms, 507 k-points, spin-polarised): from 1.8 min (bands at 38 k-points) to 4.4 min (bands at 160 k-points) on 16 vCPUs (Intel Xeon), summing to 32 min.", "BoltzTraP2, band interpolation and Boltzmann transport, 4 runs (18 atoms): from 5 s (26 bands, 38 irreducible k-points) to 9 s (26 bands, 432 irreducible k-points) on 4 vCPUs (Intel Xeon), summing to 26 s.", "Together these used 8.6 vCPU-hours."]}}